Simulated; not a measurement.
{"formula": "LaCuOS", "space_group": "P4/nmm", "property": "point defect", "of": {"defect": "Cr on Cu's site"}, "method": {"name": "r²SCAN supercell at one k-point, searched from several starting structures in PBEsol, corrected for its size, and set against HSE06's band edges", "program": "VASP 6.6.1, with our DFT code for the band edges and the permittivity, and pydefect 0.10.1 for the correction", "known_error": "Twenty-nine levels of Ti to Cu, nearly all in tetrahedral semiconductors, were 0.2 eV from measured ones on average, but both in gaps of over 3.5 eV were 0.8 too high; formation energies were 0.5 eV off for Schottky and Frenkel pairs, nearly all in halides, and a like calculation of neutral oxygen vacancies was 0.8 eV off."}, "notes": ["Charges from +5 to −1 were calculated, in a supercell of 64 atoms whose images lie 11.3 Å apart. There, at one mean-value k-point, away from Γ, VASP relaxed 36 defect structures with PBEsol, and then, with r²SCAN, the best at each charge that the defect held. A relaxation stops, often at its first step in the second functional, once it is predicted to gain under 4 meV more in the first or 8 meV in the second, and that gain is counted. One that runs out of steps may have up to 50 meV left. The size correction (after Kumagai and Oba) uses a static permittivity of 17 to 23 by axis.", "Only the nearest neighbours are listed, so longer bonds may be left out.", "The remaining notes are on the crystal's structure and ground state.", "r²SCAN puts Cu's and Ag's filled d levels too high, so such a compound's gap is typically 0.6 to 1.1 eV too narrow, and can close."], "caution": "Some of these results are doubtful; see the notes after them.", "structure": {"origin_choice": 2, "cell": {"a": 3.98, "c": 8.536}, "sites": [["La", "2c", 0.25, 0.25, 0.3515], ["Cu", "2a", 0.75, 0.25, 0], ["O", "2b", 0.75, 0.25, 0.5], ["S", "2c", 0.25, 0.25, 0.8419]], "relaxed_in": "r²SCAN", "starting_structure": "a measured one from the Crystallography Open Database"}, "values": {"stable_charges": null, "transition_levels": null, "formation_energy_with_fermi_level_at_valence_band_top_eV": null, "formation_energy_with_fermi_level_in_mid_gap_eV": null}, "ground_state": {"method": "r²SCAN", "program": "our DFT code", "energy_above_hull_meV_per_atom": 0, "magnetic_order": "none"}, "notes_on_the_results": {"notes": ["The band edges are HSE06's, by our DFT code, 2.9 eV apart. Aligned by the mean electrostatic potential, HSE06's valence-band top lies 0.67 eV below r²SCAN's, and its conduction-band bottom 0.27 eV above r²SCAN's, whose gap is 1.96 eV with the supercell's settings. Unless it is said below, a deep level stays put while those edges move, so its depth changes by that edge's shift.", "The defect's levels aren't settled, since at a charge of +3 a run didn't finish or didn't settle.", "The study goes on without counting those runs of the defect, so none of the numbers below is settled. As the Fermi level rises through the gap, the defect's charge goes from +2 to +1, then 0. (+2/+1) lies 0.52 eV above the valence-band top and 2.37 eV below the conduction-band bottom. (+1/0) lies 0.91 eV above the valence-band top and 1.98 eV below the conduction-band bottom. But one of the defect's orbitals is on the border between those that move with their band edge and those that don't, which leaves its level (+2/+1) unsettled.", "At a charge of +2, with three unpaired electrons and 86% of the atoms' spin on one Cr, it has 4 S at 2.31 to 2.36 Å and 4 Cu at 2.85 to 2.93 Å, where Cu had 4 S at 2.40 Å and 4 Cu at 2.81 Å. At a charge of +1, with four unpaired electrons and 93% of the atoms' spin on one Cr, it has 4 S at 2.36 to 2.43 Å and 4 Cu at 2.86 Å, where Cu had 4 S at 2.40 Å and 4 Cu at 2.81 Å. At a charge of 0, with five unpaired electrons and 91% of the atoms' spin on one Cr, it has 4 S at 2.45 Å and 4 Cu at 2.84 Å, where Cu had 4 S at 2.40 Å and 4 Cu at 2.81 Å.", "Formation energy, not settled: 1.74 eV with the Fermi level in mid-gap (0.31 eV at the valence-band top and 1.74 eV at the conduction-band bottom), under the conditions of growth that favour the defect most, with chemical potentials, counted from the elements at 0 K, of −1.59 eV for Cr and 0.00 eV for Cu, in equilibrium with elemental Cu, solid LaCrO₃ from the Materials Project, solid LaCrOS₂ from the Materials Project and solid La₃CuO₂S₃ from the Materials Project.", "At a charge of +1 the defect can capture an electron from the conduction-band bottom, which frees 1.98 eV. Its luminescence isn't settled, since its levels aren't, so these numbers are only for information. The atoms then move, by 1.7 amu^½ Å in mass-weighted distance, and give 0.35 eV to phonons, so the emission peaks at 1.63 eV. Of that relaxation, 0.17 eV is the correction for the cell's size, mostly for the ions' polarisation beyond it. The motion and its forces are only those within the cell. By the forces that set off that motion, the phonons' mean energy is 32 meV, and so the Huang–Rhys factor is 11. That makes the band 0.25 eV wide at half its height in the cold, and 0.34 eV at 300 K. The two states' parabolas cross 1.9 eV up, which is the classical barrier to capture without light. Any error in HSE06's gap passes into these energies.", "At a charge of +3 at least one starting structure didn't settle, or rearranged the whole cell, and is left out. Where Cr has a partly filled d or f shell, its levels are less sure, since r²SCAN misplaces such a shell. Much of the conduction-band bottom lies on La, whose 4f levels r²SCAN misplaces, so the defect's levels are less sure than usual."]}, "run_times": {"this_property": ["Our DFT code, r²SCAN single point (8 atoms, 64 k-points): 6 s on 4 vCPUs (AMD EPYC).", "Our DFT code, HSE06 single point (8 atoms, 64 k-points): 16 s on 16 vCPUs (AMD EPYC).", "Our DFT code, r²SCAN single point with band energies (8 atoms, 128 k-points, bands at 4 k-points): 6 s on 4 vCPUs (AMD EPYC).", "Our DFT code, r²SCAN DFPT Γ-point phonons, permittivity and Born charges with their ground state (8 atoms, 100 k-points, further k-points of its own for the field's response): 33 s on 16 vCPUs (AMD EPYC).", "pydefect, finite-size charge corrections, 38 runs: 2 to 4 s each on 4 vCPUs, summing to 93 s.", "Its runs, timed or not, include those on the perfect crystal, and any on an element, but not those behind its hull of competing phases."]}}